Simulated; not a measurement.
{"material": "Na(110) on B-ended Ta₂B(001) (CuAl₂ structure)", "family": "metal films on borides", "design": {"metal": "Na(110)", "substrate": "Ta2B(001):B"}, "interface": "Na(110) on B-ended Ta₂B(001) (CuAl₂ structure)", "metal_structure": "bcc", "model": "A clean film on a clean face, at 0 K. It is strained to a common cell with at least six of its atoms to a layer, and never to a smaller one or a multiple of that, even where the two lattices match, so it usually meets the face at many different sites. The work of adhesion is the work to part them, or twice the metal's surface energy if that is less. The contact angle follows from it by the Young–Dupré equation.", "method": "r²SCAN+rVV10 with PAW at 450 eV, in the DFT code. The learned potential PET-MAD searched for the face's reconstruction and the film's placing, and DFT relaxed the lowest that it found, with the ceramic's lower half held and the film's outer layers rigid. There is no dipole correction. Each material's crystal and surface energy, and an insulator's band edges, were calculated once beforehand, and aren't among this design's timed runs.", "check_against_measurements": {"summary": "The work of adhesion was compared with published wetting, mostly read at second hand (Samsonov 1973, Passerone 2006 and 2007, and others). Nearly all is of liquid drops, whose works were divided by 0.78, the median ratio of the liquids' measured tensions to the calculated surface energies. On 18 pairs, changes were 1.21 J/m² off, against 1.36 for predicting none. All 18 were calculated to wet fully, though 13 were measured at over 90°, perhaps on oxidised faces. Each value is then twice the metal's surface energy, whatever the substrate. With one disputed pair, Cu on TiB₂, the method is no better than predicting no change. The height is unchecked. Those pairs are all on TiB₂, ZrB₂ and HfB₂, so the other borides are unchecked, as are films of Sb, Bi and compounds.", "properties": {"work of adhesion": {"bar": "missed, with an error in a change of 1.21 J/m² where at most 0.45 was allowed, and 55% of signs right where 80% were needed", "least_change_taken_as_resolved": "1.3 J/m²"}}}, "warnings": ["This face's ending names its highest atoms, or an ionic crystal's highest cation, which needn't make up its whole outer plane."], "work_of_adhesion_J_per_m2": 0.53, "work_to_part_J_per_m2": 1.52, "work_to_part_before_sides_relax_J_per_m2": 1.55, "work_to_part_by_PET_MAD_J_per_m2": 1.24, "given_back_as_sides_relax_J_per_m2": {"film": 0.01, "ceramic": 0.02}, "contact_angle_degrees": 0, "metal_surface_energy_J_per_m2": 0.26, "ceramic_surface_energy_mean_of_both_faces_J_per_m2": 3.34, "first_layer_above_highest_ceramic_atom_angstrom": 2.22, "first_layer_to_nearest_ceramic_atom": {"Na–Ta": {"least_angstrom": 3.0, "mean_angstrom": 3.14, "film_atoms": 8, "film_atoms_near_the_least": 8, "near_means_within_angstrom": 0.35}, "Na–B": {"least_angstrom": 2.69, "mean_angstrom": 2.8, "film_atoms": 8, "film_atoms_near_the_least": 8, "near_means_within_angstrom": 0.35}}, "in_the_top_angstrom_of_a_cell_of_the_bare_face": "2 B and 4 Ta", "area_angstrom2": 100.1, "film_principal_strains": [0.029, -0.0298], "angle_as_laid_between_film_shortest_in_plane_bond_and_face_shortest_repeat_degrees": 36.9, "k_mesh": [5, 2, 1], "crystals": ["Ta₂B is indexed in I4/mcm, with a = 5.775 Å, c = 4.853 Å, as DFT relaxed it. It started from the Crystallography Open Database's entry 1511330, which PET-MAD relaxed first."], "structure_relaxed_by_PET_MAD": {"cell_angstrom": [[5.775, 0.0, 0.0], [0.0, 17.326, 0.0], [0.0, 0.0, 30.226]], "elements": ["Ta", "Ta", "Ta", "Ta", "Ta", "Ta", "Ta", "Ta", "Ta", "Ta", "Ta", "Ta", "B", "B", "B", "B", "B", "B", "Ta", "Ta", "Ta", "Ta", "Ta", "Ta", "Ta", "Ta", "Ta", "Ta", "Ta", "Ta", "B", "B", "B", "B", "B", "B", "Ta", "Ta", "Ta", "Ta", "Ta", "Ta", "Ta", "Ta", "Ta", "Ta", "Ta", "Ta", "B", "B", "B", "B", "B", "B", "Ta", "Ta", "Ta", "Ta", "Ta", "Ta", "Ta", "Ta", "Ta", "Ta", "Ta", "Ta", "B", "B", "B", "B", "B", "B", "Na", "Na", "Na", "Na", "Na", "Na", "Na", "Na", "Na", "Na", "Na", "Na", "Na", "Na", "Na", "Na", "Na", "Na", "Na", "Na", "Na", "Na", "Na", "Na", "Na", "Na", "Na", "Na", "Na", "Na", "Na", "Na"], "positions_angstrom": [[4.829, 1.934, 5.5], [4.829, 7.709, 5.5], [4.829, 13.484, 5.5], [0.947, 3.842, 5.5], [0.947, 9.617, 5.5], [0.947, 15.392, 5.5], [1.934, 0.948, 5.5], [1.934, 6.723, 5.5], [1.934, 12.498, 5.5], [3.841, 4.83, 5.501], [3.841, 10.606, 5.501], [3.841, 16.381, 5.501], [2.888, 2.888, 6.632], [2.888, 8.663, 6.632], [2.888, 14.438, 6.632], [0.0, 0.001, 6.638], [0.0, 5.776, 6.638], [0.0, 11.551, 6.638], [1.92, 4.808, 7.89], [1.92, 10.583, 7.89], [1.92, 16.358, 7.89], [4.807, 3.856, 7.889], [4.807, 9.631, 7.889], [4.807, 15.406, 7.889], [3.855, 0.968, 7.889], [3.855, 6.743, 7.889], [3.855, 12.519, 7.889], [0.968, 1.92, 7.89], [0.968, 7.696, 7.89], [0.968, 13.471, 7.89], [0.0, 0.0, 9.082], [0.0, 5.775, 9.082], [0.0, 11.55, 9.082], [2.888, 2.888, 9.082], [2.888, 8.663, 9.082], [2.888, 14.438, 9.082], [4.809, 1.922, 10.338], [4.801, 7.683, 10.343], [4.791, 13.461, 10.358], [0.984, 3.866, 10.356], [0.972, 9.643, 10.339], [0.968, 15.404, 10.339], [1.916, 0.979, 10.34], [1.919, 6.741, 10.34], [1.903, 12.529, 10.358], [3.871, 4.798, 10.358], [3.854, 10.584, 10.338], [3.862, 16.344, 10.343], [2.896, 2.895, 11.641], [2.886, 8.66, 11.616], [2.881, 14.429, 11.645], [5.777, -0.002, 11.618], [5.783, 5.768, 11.644], [5.768, 11.558, 11.642], [1.919, 4.791, 12.836], [1.891, 10.557, 12.814], [1.911, 16.349, 12.753], [4.81, 3.865, 12.828], [4.794, 9.637, 12.749], [4.781, 15.429, 12.824], [3.869, 0.975, 12.751], [3.882, 6.769, 12.825], [3.854, 12.529, 12.829], [0.998, 1.893, 12.816], [0.977, 7.687, 12.758], [0.968, 13.453, 12.839], [5.781, -0.003, 13.505], [5.798, 5.787, 13.529], [5.751, 11.528, 13.533], [2.914, 2.868, 13.527], [2.885, 8.663, 13.505], [2.866, 14.451, 13.531], [4.413, 18.421, 15.654], [7.236, 20.593, 15.73], [4.336, 22.545, 15.715], [7.316, 24.682, 15.645], [4.298, 27.111, 15.654], [7.249, 29.286, 15.729], [4.372, 31.213, 15.71], [7.172, 16.03, 15.64], [4.48, 16.125, 18.757], [7.375, 18.284, 18.748], [4.492, 20.448, 18.815], [7.378, 22.623, 18.822], [4.482, 24.791, 18.749], [7.359, 26.956, 18.748], [4.465, 29.119, 18.819], [7.357, 31.292, 18.822], [4.52, 18.268, 21.75], [7.407, 20.434, 21.75], [4.52, 22.6, 21.75], [7.407, 24.765, 21.75], [4.52, 26.931, 21.75], [7.407, 29.097, 21.75], [4.52, 31.262, 21.75], [7.407, 16.102, 21.75], [4.519, 16.102, 24.726], [7.407, 18.268, 24.726], [4.519, 20.434, 24.726], [7.407, 22.6, 24.726], [4.519, 24.765, 24.726], [7.407, 26.931, 24.726], [4.519, 29.097, 24.726], [7.407, 31.262, 24.726]]}, "structure_relaxed_by_DFT": {"cell_angstrom": [[5.775, 0.0, 0.0], [0.0, 17.326, 0.0], [0.0, 0.0, 30.226]], "elements": ["Ta", "Ta", "Ta", "Ta", "Ta", "Ta", "Ta", "Ta", "Ta", "Ta", "Ta", "Ta", "B", "B", "B", "B", "B", "B", "Ta", "Ta", "Ta", "Ta", "Ta", "Ta", "Ta", "Ta", "Ta", "Ta", "Ta", "Ta", "B", "B", "B", "B", "B", "B", "Ta", "Ta", "Ta", "Ta", "Ta", "Ta", "Ta", "Ta", "Ta", "Ta", "Ta", "Ta", "B", "B", "B", "B", "B", "B", "Ta", "Ta", "Ta", "Ta", "Ta", "Ta", "Ta", "Ta", "Ta", "Ta", "Ta", "Ta", "B", "B", "B", "B", "B", "B", "Na", "Na", "Na", "Na", "Na", "Na", "Na", "Na", "Na", "Na", "Na", "Na", "Na", "Na", "Na", "Na", "Na", "Na", "Na", "Na", "Na", "Na", "Na", "Na", "Na", "Na", "Na", "Na", "Na", "Na", "Na", "Na"], "positions_angstrom": [[4.829, 1.934, 5.5], [4.829, 7.709, 5.5], [4.829, 13.484, 5.5], [0.947, 3.842, 5.5], [0.947, 9.617, 5.5], [0.947, 15.392, 5.5], [1.934, 0.948, 5.5], [1.934, 6.723, 5.5], [1.934, 12.498, 5.5], [3.841, 4.83, 5.501], [3.841, 10.606, 5.501], [3.841, 16.381, 5.501], [2.888, 2.888, 6.632], [2.888, 8.663, 6.632], [2.888, 14.438, 6.632], [0.0, 0.001, 6.638], [0.0, 5.776, 6.638], [0.0, 11.551, 6.638], [1.92, 4.808, 7.89], [1.92, 10.583, 7.89], [1.92, 16.358, 7.89], [4.807, 3.856, 7.889], [4.807, 9.631, 7.889], [4.807, 15.406, 7.889], [3.855, 0.968, 7.889], [3.855, 6.743, 7.889], [3.855, 12.519, 7.889], [0.968, 1.92, 7.89], [0.968, 7.696, 7.89], [0.968, 13.471, 7.89], [0.0, 0.0, 9.082], [0.0, 5.775, 9.082], [0.0, 11.55, 9.082], [2.888, 2.888, 9.082], [2.888, 8.663, 9.082], [2.888, 14.438, 9.082], [4.816, 1.929, 10.306], [4.81, 7.694, 10.306], [4.803, 13.47, 10.317], [0.972, 3.856, 10.317], [0.962, 9.63, 10.305], [0.96, 15.395, 10.307], [1.924, 0.966, 10.304], [1.927, 6.732, 10.308], [1.915, 12.518, 10.317], [3.859, 4.808, 10.317], [3.846, 10.592, 10.306], [3.852, 16.357, 10.306], [2.889, 2.892, 11.55], [2.887, 8.661, 11.533], [2.886, 14.433, 11.554], [5.775, -0.001, 11.533], [5.777, 5.77, 11.553], [5.773, 11.555, 11.552], [1.928, 4.808, 12.757], [1.911, 10.574, 12.739], [1.922, 16.364, 12.691], [4.817, 3.851, 12.749], [4.807, 9.624, 12.689], [4.8, 15.412, 12.745], [3.855, 0.962, 12.692], [3.862, 6.749, 12.746], [3.845, 12.514, 12.75], [0.975, 1.912, 12.739], [0.964, 7.702, 12.693], [0.959, 13.471, 12.757], [5.778, -0.002, 13.406], [5.788, 5.786, 13.425], [5.76, 11.538, 13.427], [2.902, 2.875, 13.422], [2.886, 8.662, 13.407], [2.874, 14.448, 13.43], [4.44, 18.418, 15.647], [7.267, 20.573, 15.685], [4.369, 22.562, 15.67], [7.326, 24.675, 15.626], [4.293, 27.09, 15.643], [7.244, 29.254, 15.672], [4.365, 31.223, 15.658], [7.184, 16.021, 15.628], [4.468, 16.118, 18.728], [7.366, 18.286, 18.724], [4.489, 20.461, 18.776], [7.376, 22.621, 18.779], [4.475, 24.787, 18.723], [7.352, 26.956, 18.722], [4.457, 29.127, 18.775], [7.346, 31.282, 18.777], [4.516, 18.276, 21.75], [7.404, 20.441, 21.75], [4.516, 22.607, 21.75], [7.404, 24.773, 21.75], [4.516, 26.938, 21.75], [7.404, 29.104, 21.75], [4.516, 31.27, 21.75], [7.404, 16.11, 21.75], [4.516, 16.11, 24.726], [7.404, 18.276, 24.726], [4.516, 20.441, 24.726], [7.404, 22.607, 24.726], [4.516, 24.773, 24.726], [7.404, 26.938, 24.726], [4.516, 29.104, 24.726], [7.404, 31.27, 24.726]]}, "work_of_adhesion_is_capped": "The calculated work to part is larger than the metal's own work of cohesion, so the work of adhesion is the latter. The work to part is the interface's, and a margin of under about 0.1 J/m² doesn't settle which would break first.", "run_times": ["search of a film's placings with PET-MAD (104 atoms): 59 s on 16 vCPUs (AMD EPYC).", "r²SCAN+rVV10 relaxation of a slab, 5 runs (32 to 104 atoms): 38 to 580 s each on 16 vCPUs (AMD EPYC, Intel Xeon)."]}